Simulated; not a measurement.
{"series": "Loss of F from GaFₙ(OH)₃₋ₙ as a radical, in the gas", "what_changes": "the number of F ligands, n", "about": "These values are gathered from the members' own records, and the series may have further members that aren't given here. A pair of members is compared in the methods that have both. The methods disagree on it if two put it in opposite orders, each by more than any stated margin, and it's otherwise too close to tell if one is within that margin. Signs are counted likewise. A percentage is null where the mean size is within the margin. Agreement between methods doesn't show that they're right.", "quantities": [{"quantity": "the reaction's enthalpy at 298 K, in kJ/mol", "methods_and_checks": ["Single points, in Gaussian bases, on PBE0-D3(BJ) structures, with shared vibrational and spin–orbit terms. CCSD(T) is in a triple-zeta basis, with MP2's correction to quadruple zeta. A member may never have been made. The check that follows covers only the members that are marked as within it. On 36 measured main-group bond enthalpies (nearly all to H, halogens or alkyls, and none of them to Ga or In), ωB97M-V is off by a mean of 10 kJ/mol (3.1%), and passes the marks that were set beforehand."], "members": [{"member": "GaF(OH)2", "ωB97M-V": 515.9, "PBE0-D3(BJ)": 503.9, "r²SCAN-D4": 509.3, "ωB97M(2)": 519.4, "CCSD(T)": 525.6}, {"member": "GaF2(OH)", "ωB97M-V": 504.6, "PBE0-D3(BJ)": 493.3, "r²SCAN-D4": 499.5, "ωB97M(2)": 508.3, "CCSD(T)": 515.9}, {"member": "GaF3", "ωB97M-V": 494.5, "PBE0-D3(BJ)": 483.6, "r²SCAN-D4": 491.0, "ωB97M(2)": 497.8, "CCSD(T)": 506.8}], "agreement": {"margin": 4.0, "all methods": {"on_each_member's_sign": {"agree": 3, "disagree": 0}, "on_each_pair's_order": {"agree": 3, "disagree": 0}}, "PBE0-D3(BJ) against ωB97M-V": {"on_each_member's_sign": {"agree": 3, "disagree": 0}, "on_each_pair's_order": {"agree": 3, "disagree": 0}, "mean_difference": -11.4, "mean_absolute_difference_as_percent_of_the_mean_size": 2.3, "mean_absolute_difference_in_changes_between_members_as_percent_of_their_mean_size": 5.1}, "r²SCAN-D4 against ωB97M-V": {"on_each_member's_sign": {"agree": 3, "disagree": 0}, "on_each_pair's_order": {"agree": 3, "disagree": 0}, "mean_difference": -5.07, "mean_absolute_difference_as_percent_of_the_mean_size": 1.0, "mean_absolute_difference_in_changes_between_members_as_percent_of_their_mean_size": 14.5}, "ωB97M(2) against ωB97M-V": {"on_each_member's_sign": {"agree": 3, "disagree": 0}, "on_each_pair's_order": {"agree": 3, "disagree": 0}, "mean_difference": 3.5, "mean_absolute_difference_as_percent_of_the_mean_size": 0.7, "mean_absolute_difference_in_changes_between_members_as_percent_of_their_mean_size": 1.9}, "CCSD(T) against ωB97M-V": {"on_each_member's_sign": {"agree": 3, "disagree": 0}, "on_each_pair's_order": {"agree": 3, "disagree": 0}, "mean_difference": 11.1, "mean_absolute_difference_as_percent_of_the_mean_size": 2.2, "mean_absolute_difference_in_changes_between_members_as_percent_of_their_mean_size": 12.1}}}, {"quantity": "the length of the bond that breaks, in Å", "methods_and_checks": ["Relaxed in PBE0-D3(BJ), in the DFT code. On 33 measured gas-phase bond lengths, PBE0-D3(BJ) is off by a mean of 0.009 Å (0.5%), and passes the marks that were set beforehand."], "members": [{"member": "GaF(OH)2", "PBE0-D3(BJ)": 1.746}, {"member": "GaF2(OH)", "PBE0-D3(BJ)": 1.73}, {"member": "GaF3", "PBE0-D3(BJ)": 1.715}]}]}